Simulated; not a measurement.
{"formula": "C8H2O3Br2", "space_group": "P-1", "property": "electric field gradients and quadrupole couplings", "method": {"name": "r²SCAN+rVV10", "program": "dft", "known_error": "In our tests on 74 crystals, 83 quadrupole couplings of various elements lay typically 10% from the measured ones, and within 25% four times in five, though small ones can be far off."}, "notes": ["The gradients are for atoms at rest. Vzz is the tensor's principal value of largest size. A coupling is the size of eQVzz/h, for the isotope's tabulated quadrupole moment Q (Stone, IAEA, INDC(NDS)-0833, 2021). A site's number counts its element's sites in the structure's order.", "Our tests had no ²H. Where water or a CH₃, NH₃ or NH₄ group turns, a measured coupling is an average, and can be far smaller.", "The remaining notes are on the crystal's structure and ground state.", "In a crystal of molecules, the gap in r²SCAN+rVV10 was typically 35 to 45% narrower than by G₀W₀ in our tests."], "structure": {"cell": {"a": 7.236, "b": 7.438, "c": 8.335, "alpha": 104.99, "beta": 109.04, "gamma": 92.84}, "sites": [["C", "2i", -0.0006, 0.1615, 0.2888], ["C", "2i", 0.0303, 0.7042, 0.4221], ["C", "2i", 0.0788, 0.2123, 0.4736], ["C", "2i", 0.1897, 0.8015, 0.7855], ["C", "2i", 0.2196, 0.6643, 0.4998], ["C", "2i", 0.2961, 0.7154, 0.6829], ["C", "2i", 0.3134, 0.8384, 0.9725], ["C", "2i", 0.4887, 0.6963, 0.804], ["H", "2i", 0.0836, 0.0963, 0.2092], ["H", "2i", 0.301, 0.5959, 0.4188], ["O", "2i", 0.2859, 0.9117, 0.1071], ["O", "2i", 0.3717, 0.3678, 0.222], ["O", "2i", 0.4914, 0.7726, 0.9768], ["Br", "2i", 0.0744, 0.3533, 0.8265], ["Br", "2i", 0.3367, 0.166, 0.5799]], "relaxed_in": "r²SCAN+rVV10", "starting_structure": "a measured one from the Crystallography Open Database"}, "values": {"sites": {"C1": {"Vzz_1e21_V_per_m2": 3.23, "asymmetry": 0.4}, "C2": {"Vzz_1e21_V_per_m2": -2.75, "asymmetry": 0.41}, "C3": {"Vzz_1e21_V_per_m2": -2.81, "asymmetry": 0.36}, "C4": {"Vzz_1e21_V_per_m2": 2.16, "asymmetry": 0.74}, "C5": {"Vzz_1e21_V_per_m2": 3.17, "asymmetry": 0.39}, "C6": {"Vzz_1e21_V_per_m2": 2.08, "asymmetry": 0.77}, "C7": {"Vzz_1e21_V_per_m2": -3.77, "asymmetry": 0.65}, "C8": {"Vzz_1e21_V_per_m2": -3.78, "asymmetry": 0.62}, "H1": {"Vzz_1e21_V_per_m2": 2.72, "asymmetry": 0.06, "isotope": "2H", "quadrupole_coupling_size_MHz": 0.188, "highest_NQR_line_MHz": 0.144}, "H2": {"Vzz_1e21_V_per_m2": 2.72, "asymmetry": 0.06, "isotope": "2H", "quadrupole_coupling_size_MHz": 0.188, "highest_NQR_line_MHz": 0.144}, "O1": {"Vzz_1e21_V_per_m2": -15.1, "asymmetry": 0.17, "isotope": "17O", "quadrupole_coupling_size_MHz": 9.34, "highest_NQR_line_MHz": 2.78}, "O2": {"Vzz_1e21_V_per_m2": -15.1, "asymmetry": 0.17, "isotope": "17O", "quadrupole_coupling_size_MHz": 9.35, "highest_NQR_line_MHz": 2.79}, "O3": {"Vzz_1e21_V_per_m2": 13.0, "asymmetry": 0.31, "isotope": "17O", "quadrupole_coupling_size_MHz": 8.04, "highest_NQR_line_MHz": 2.37}, "Br1": {"Vzz_1e21_V_per_m2": 79.5, "asymmetry": 0.2, "Vzz_axis": "towards a neighbouring C", "isotope": "79Br", "quadrupole_coupling_size_MHz": 594, "highest_NQR_line_MHz": 299}, "Br2": {"Vzz_1e21_V_per_m2": 79.4, "asymmetry": 0.21, "Vzz_axis": "towards a neighbouring C", "isotope": "79Br", "quadrupole_coupling_size_MHz": 593, "highest_NQR_line_MHz": 298}}}, "ground_state": {"method": "r²SCAN+rVV10", "program": "dft", "energy_above_hull_meV_per_atom": 235, "magnetic_order": "none"}, "notes_on_the_results": {"notes": ["By Löwdin's projections, Br1's p orbital along the axis of Vzz holds 1.16 electrons, and the two across it 1.93 each on average; Br2's p orbital along the axis of Vzz holds 1.16 electrons, and the two across it 1.93 each on average. These counts move charge from anions to cations, so they compare only between sites with like neighbours, and to about 0.03 electron. In our tests such counts followed large changes of a gradient, but not always those of about 10%.", "The remaining notes are on the crystal's structure and ground state.", "Its volume ends 6% smaller than in the measured structure from which it began. The calculation leaves out thermal and zero-point expansion."]}, "run_times": {"this_property": ["r²SCAN+rVV10 single point with electric field gradients (30 atoms, 100 k-points): 21 s on 16 vCPUs (AMD EPYC).", "r²SCAN+rVV10 single point (30 atoms, 100 k-points): 25 s on 16 vCPUs (AMD EPYC).", "Together these used 12 vCPU-minutes."]}}